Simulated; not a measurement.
{"formula": "Cu3Nb2O8", "space_group": "P-1", "property": "electronic permittivity and Born charges", "method": {"name": "HSE06 perturbation theory, with the ions held, on the structure from r²SCAN, in its magnetic order", "program": "dft", "known_error": "In our tests of HSE06 on 15 magnetic insulators, beside four in which it gave no value or didn't finish, the electronic permittivity was typically 6% from the measured one, and no crystal's mean error was much over 10%, except in two compounds of Eu, whose values were 20 and 51% too high."}, "notes": ["The indices and the reflectance, at normal incidence, hold well below the gap and above the vibrations, and the polarisability is by Clausius and Mossotti's relation. A single permittivity is a mean over directions, and the single index and the reflectance follow from the mean electronic permittivity. The principal indices are listed lowest first, and the birefringence is their spread.", "Tensors have x along a and y in the plane of a and b, and a Born tensor is that of the atom at its site's listed position, with a row for each direction of the field. An element's sites are numbered in the structure's order.", "The structure's stability wasn't tested in HSE06.", "The remaining notes are on the crystal's structure and ground state.", "r²SCAN can choose the wrong magnetic order, or give one to a crystal that really has none."], "caution": "Some of these results are doubtful; see the notes after them.", "structure": {"cell": {"a": 5.185, "b": 5.467, "c": 6.037, "alpha": 73.09, "beta": 82.55, "gamma": 66.14}, "sites": [["Cu", "1a", 0, 0, 0], ["Cu", "2i", 0.4614, 0.0685, 0.24], ["Nb", "2i", 0.2202, 0.542, 0.6537], ["O", "2i", 0.1711, 0.3112, 0.4008], ["O", "2i", 0.2384, 0.2021, 0.8987], ["O", "2i", 0.2654, 0.7448, 0.8329], ["O", "2i", 0.3621, 0.7379, 0.369]], "relaxed_in": "r²SCAN", "starting_structure": "a calculated one from the Materials Project"}, "values": {"electronic_permittivity": 4.76, "refractive_index": 2.18, "principal_refractive_indices": [2.036, 2.213, 2.286], "birefringence": 0.25, "reflectance_below_the_gap": 0.138, "electronic_polarisability_Å3_per_formula_unit": 19.9, "electronic_permittivity_tensor": [[4.97, 0.19, -0.36], [0.19, 4.98, 0.05], [-0.36, 0.05, 4.32]], "born_charges_e": [{"site": "Cu1", "mean": 2.28, "tensor": [[2.24, 0.35, -0.36], [0.06, 2.41, 0.24], [-0.91, 0.33, 2.19]]}, {"site": "Cu2", "mean": 2.31, "tensor": [[2.33, -0.18, -0.34], [0.13, 2.64, 0.06], [-0.01, -0.07, 1.97]]}, {"site": "Nb", "mean": 6.03, "tensor": [[6.75, 0.66, -0.28], [0.43, 5.84, -0.28], [-0.3, 0, 5.5]]}, {"site": "O1", "mean": -2.38, "tensor": [[-3.66, 0.71, -0.64], [0.76, -2.04, -0.39], [-0.47, -0.28, -1.44]]}, {"site": "O2", "mean": -2.37, "tensor": [[-1.71, -0.55, 0.59], [-0.35, -2.72, 1.13], [0.5, 0.89, -2.69]]}, {"site": "O3", "mean": -2.28, "tensor": [[-2.07, -0.98, -0.35], [-1.09, -2.9, -1.26], [-0.4, -1.23, -1.87]]}, {"site": "O4", "mean": -2.46, "tensor": [[-2.76, 0.16, 1.21], [0.09, -2.04, 0.62], [1.13, 0.53, -2.57]]}]}, "ground_state": {"method": "r²SCAN", "program": "dft", "energy_above_hull_meV_per_atom": 28, "magnetic_order": "antiferromagnetic"}, "notes_on_the_results": {"notes": ["Where the gap without exact exchange is narrow or closed, as it is here, HSE06's electronic permittivity can be far off.", "The remaining notes are on the crystal's structure and ground state.", "Without a U, the gap in r²SCAN of a compound with moments on an open d shell can be several times too narrow."]}, "run_times": {"this_property": ["HSE06 single point (26 atoms, 32 k-points, spin-polarised): 13 min on 16 vCPUs (Intel Xeon).", "HSE06 DFPT permittivity and Born charges with their ground state (26 atoms, 32 k-points, spin-polarised): 34 min on 32 vCPUs (AMD EPYC).", "Together these used 22 vCPU-hours."]}}